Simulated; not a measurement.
{"formula": "Ba3In2NpO9", "space_group": "P-3m1", "property": "effective masses", "method": {"name": "r²SCAN without spin–orbit coupling or phonons, as the bare bands' conductivity masses, averaged over each edge's carriers at 300 K", "program": "The DFT code and BoltzTraP2 26.3.1"}, "notes": ["A carrier's mass is the harmonic mean over directions.", "The distance to the next band is the least at one k-point, among the states within 0.1 eV of the edge.", "The masses are averaged over magnetic domains.", "The moments are held in their order, which a real crystal may have lost at 300 K. Another order, even of nearly the same energy, can halve or double a heavy mass.", "In reality an actinide's 5f bands are much changed by spin–orbit coupling and by correlation, which are left out, so the figures for any edge that is made of them are only a rough guide.", "The remaining notes are on the crystal's structure and ground state.", "A partly filled 5f shell has several states in r²SCAN, and a calculation can end in one that is up to 0.1 eV per atom above the lowest, with another gap and another ranking of the magnetic orders.", "The ground state's moments on neptunium are the spins alone, without the orbital moments that spin–orbit coupling brings. The real moments on neptunium, and their order, may be quite different, or they may vanish.", "r²SCAN puts the filled 5f levels of neptunium too high and the empty ones too low, so the real gap may be much wider than r²SCAN's, as it was by 1.5 to 2 eV in our tests of three dioxides.", "With spin–orbit coupling a gap in r²SCAN is usually too narrow, so it needn't be nearer the real one than the gap without.", "r²SCAN can choose the wrong magnetic order, or give one to a crystal that really has none."], "caution": "Some of these results are doubtful; see the notes after them.", "values": {"electron_mass_mₑ": 25, "electron_masses_by_direction_mₑ": {"in the ab plane": 20, "along c": 46}, "electron_density_of_states_mass_mₑ": 17, "effective_density_of_conduction_states_at_300_K_per_cm3": 1.8e+21, "distance_to_the_next_conduction_band_of_its_spin_eV": 0.0, "hole_mass_mₑ": 6.3, "hole_masses_by_direction_mₑ": {"in the ab plane": 4.5, "along c": 30}, "hole_density_of_states_mass_mₑ": 7.5, "effective_density_of_valence_states_at_300_K_per_cm3": 5.1e+20, "distance_to_the_next_valence_band_of_its_spin_eV": 0.0}, "structure": {"cell": {"a": 6.002, "c": 7.382}, "sites": [["Ba", "1a", 0, 0, 0], ["Ba", "2d", "1/3", "2/3", 0.3055], ["In", "2d", "1/3", "2/3", 0.8389], ["Np", "1b", 0, 0, 0.5], ["O", "3e", 0.5, 0, 0], ["O", "6i", 0.162, 0.838, 0.6609]], "relaxed_in": "r²SCAN", "starting_structure": "a calculated one from the Alexandria database"}, "ground_state": {"method": "r²SCAN", "program": "dft", "energy_above_hull_meV_per_atom": 0, "magnetic_order": "antiferromagnetic"}, "notes_on_the_results": {"notes": ["Two bands of one spin meet at the valence top, to within 5 meV.", "The magnetic cell is twice as large as the crystal's primitive cell. That folds the bands, so the next band can be the same one, brought from another wavevector."], "on_the_method": {"known_error": "We have no test on magnets or on bands as narrow as its electrons' and holes', whose masses depend strongly on the functional, and whose real carriers often hop as small polarons."}}, "run_times": {"this_property": ["r²SCAN single point with band energies, 6 runs (30 atoms, 72 k-points, spin-polarised): from 48 s (bands at 39 k-points) to 4.8 min (bands at 320 k-points) on 16 vCPUs, summing to 16 min.", "BoltzTraP2, band interpolation and Boltzmann transport (30 atoms, 32 bands, 795 irreducible k-points): 27 s on 4 vCPUs (AMD EPYC).", "Together these used 4.4 vCPU-hours."]}}